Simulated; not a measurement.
{"material": "amorphous Ge₂₉Ga₂₈Te₂₆Se₁₇", "nominal_atomic_percent": {"Ga": 28.0, "Ge": 29.0, "Se": 17.0, "Te": 26.0}, "how_its_cells_were_made": "A learned potential (a NEP) cooled 6 melts of about 100 atoms (starting temperature 1200 K) at 0.7 K/ps, under 0.3 GPa, and another, PET-MAD, annealed them. VASP, in r²SCAN+rVV10 without spin, then relaxed each glass's atoms and volume at 0 K. The melts were cooled under a load, which was chosen to bring six trial glasses near their measured densities. So fast a quench leaves more disorder than a real glass has, and the composition may really crystallise or unmix.", "cell": "Number 5 of 6. One cell's values scatter about the glass's.", "atoms_in_the_cell": {"Ga": 28, "Ge": 29, "Se": 17, "Te": 26}, "structure": {"method": "A learned potential's quench, last relaxed in r²SCAN+rVV10 by our DFT code.", "cubic_cell_side_angstrom": 13.956, "positions_angstrom": {"Ga": [[11.07, 9.28, 2.07], [0.54, 6.76, 0.66], [3.46, 7.38, 3.22], [3.94, 8.75, 8.14], [3.19, 1.18, 10.26], [8.73, 5.27, 5.72], [5.99, 7.92, 5.57], [2.27, 0.77, 0.17], [12.27, 5.99, 7.66], [6.06, 1.29, 4.26], [6.73, 6.35, 8.24], [12.48, 5.19, 11.1], [13.88, 11.43, 0.72], [5.72, 11.31, 1.84], [3.55, 2.13, 6.46], [13.79, 13.66, 7.11], [9.53, 3.6, 0.87], [7.1, 0.21, 6.9], [13.03, 10.24, 6.01], [7.98, 5.78, 3.43], [10.28, 12.62, 7.95], [8.6, 12.75, 2.55], [1.61, 7.89, 11.3], [1.26, 3.17, 8.76], [7.19, 10.97, 9.22], [9.16, 4.31, 9.42], [3.3, 3.44, 2.83], [6.46, 5.04, 0.02]], "Ge": [[13.63, 5.24, 2.4], [8.41, 7.43, 12.21], [6.25, 13.37, 12.3], [11.99, 6.26, 4.01], [10.29, 10.6, 0.09], [2.07, 11.16, 11.01], [9.93, 13.15, 10.42], [6.1, 13.03, 9.92], [11.58, 0.27, 0.76], [4.37, 10.16, 11.86], [13.02, 13.06, 2.35], [9.28, 2.48, 12.7], [9.62, 12.92, 0.34], [5.54, 9.33, 9.85], [0.53, 0.75, 3.62], [11.45, 2.95, 11.62], [0.02, 12.55, 9.36], [6.11, 11.13, 13.34], [10.9, 12.79, 3.78], [8.28, 9.92, 12.7], [6.58, 7.25, 10.47], [12.34, 13.07, 11.18], [2.99, 6.94, 0.84], [3.64, 7.97, 12.69], [2.72, 9.56, 4.24], [12.62, 1.1, 12.71], [13.61, 2.75, 2.22], [10.02, 7.09, 2.61], [8.63, 0.12, 12.37]], "Se": [[4.88, 3.41, 4.71], [8.2, 1.53, 5.25], [0.85, 1.58, 10.47], [9.24, 10.7, 10.58], [0.15, 5.29, 9.21], [3.44, 10.78, 2.24], [7.41, 3.87, 1.99], [6.83, 7.35, 0.12], [7.67, 10.58, 3.02], [2.81, 0.99, 2.52], [6.82, 1.14, 9.05], [13.47, 7.07, 12.38], [7.59, 4.14, 7.58], [3.77, 3.08, 8.75], [6.02, 7.25, 3.31], [1.73, 12.54, 13.44], [0.47, 2.49, 13.77]], "Te": [[3.82, 4.45, 0.39], [8.42, 7.84, 6.66], [10.81, 10.29, 4.57], [13.55, 7.58, 5.91], [10.6, 6.58, 9.69], [1.45, 9.06, 8.94], [12.07, 10.69, 8.45], [3.52, 12.75, 9.23], [12.48, 10.72, 12.47], [6.36, 0.17, 1.97], [7.4, 3.89, 11.57], [10.86, 2.35, 9.17], [4.32, 6.0, 11.07], [0.85, 2.22, 6.37], [1.02, 11.85, 5.55], [11.29, 4.35, 5.8], [10.99, 2.17, 2.51], [4.44, 1.41, 12.62], [4.72, 10.15, 5.97], [13.79, 9.05, 1.97], [11.32, 0.22, 6.08], [4.57, 13.76, 5.91], [1.83, 5.21, 4.05], [4.34, 6.37, 7.03], [8.07, 11.68, 6.83], [10.77, 5.81, 0.45]]}}, "density": {"method": "The volume that VASP's r²SCAN+rVV10 gave after the learned potential's quench.", "known_error": "It was about 4% under the measured density in 32 chalcogenide glasses and films.", "g_per_cm3": 5.33}, "thermal_conductivity": {"method": "Calculated by the harmonic theory of Allen and Feldman, in r²SCAN+rVV10 without spin, by our plane-wave PAW DFT code. That relaxed the cell's atoms again at its volume, to 0.003 eV/Å, and found its force constants by perturbation theory, at 420 eV and Γ. They were interpolated to 4×4×4 wavevectors, with the long-ranged forces of the Born charges. A mode's diffusivity sums its couplings to the others by the heat flux, and we gave that sum's delta function a Gaussian's standard deviation of 0.44 meV, which is four spacings of the lower half of the modes. The modes have Bose–Einstein statistics, and the structure is frozen at every temperature. Anharmonicity, the long free paths of sound waves, any electrons' heat and a film's interfaces are left out.", "known_error": "It usually reads low, and it failed its check on changes. For about 35 chalcogenide glasses and films at room temperature, it gave a median of about 0.75 of the measured value, and 0.6 to 1.15 for eight in ten. Most bulk selenides read about 0.7, as did Ge₂Sb₂Te₅, the best-measured film, while one laboratory's films and two Te-rich glasses mostly read high. It followed the changes among bulk Ge–Ga–Se glasses, but among like tellurides it did worse than assuming none. Other temperatures are unchecked, and many such glasses soften or crystallise below 600 K.", "at_300_k_w_per_m_k": 0.21, "along_x_y_and_z_at_300_k_w_per_m_k": [0.196, 0.198, 0.236], "by_temperature_w_per_m_k": {"100 K": 0.185, "150 K": 0.199, "200 K": 0.205, "250 K": 0.208, "300 K": 0.21, "400 K": 0.212, "500 K": 0.212, "600 K": 0.213}}, "dielectric_response": {"method": "Perturbation theory in r²SCAN+rVV10 by our DFT code, on one shifted k-point, with the ions' part from the harmonic modes at Γ. One soft mode can dominate that part in a cell.", "known_error": "These weren't checked against measurements, and defect levels in a quenched cell's gap can inflate them. In 99 chalcogenide cells the electronic constant was a median 6% above that of a method in VASP, and the static one 9%. In this cell, the program warned that the k-points may be too few for this response.", "electronic_dielectric_constant": 17.0, "static_dielectric_constant": 23.2, "mean_born_charges_e": {"Ga": 2.35, "Ge": 0.61, "Se": -2.31, "Te": -1.7}}, "run_times": ["r²SCAN+rVV10 relaxation, perturbation theory with a field and Allen–Feldman sums in our DFT code (100 atoms): 3,102 s on 16 vCPUs (AMD EPYC)."]}